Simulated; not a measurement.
{"formula": "MgMnN2", "space_group": "R-3m", "property": "phonon spectrum", "method": {"name": "harmonic phonons by finite displacements in r²SCAN", "program": "The DFT code for the forces and phonopy 4.13 for the interpolation, with our own scripts for the force constants and sums", "known_error": "In our tests of r²SCAN on magnetic insulators, mostly with a U, the highest optical frequency at Γ, without any longitudinal shift, was typically 1% from the measured one and at worst 35% (17 crystals), and the entropy, which lacks the spins' part, up to 22% too low (4)."}, "notes": ["The force constants are from frozen waves at 12 distinct wavevectors, on a superlattice that is at least 10 Å across.", "In its magnetic state the force constants repeat in a cell 2 times the primitive one, in which modes are counted.", "The LO–TO splitting is from Born charges and ε∞ found by perturbation theory with PBEsol+U, on the crystal as relaxed in PBEsol+U, with a U of 3.9 eV on Mn, so the longitudinal modes and the highest frequency are less sure than the rest.", "The modes are counted in a larger cell than the crystal's primitive one, and each wave holds several of the crystal's own. So Γ, the zone's boundary and a wave that doubles the cell are here the larger cell's, and no frequency counts as the crystal's value at one of those.", "The sums over the modes are given whether or not the crystal survives to each temperature, and leave out anharmonicity, thermal expansion and the spins' part.", "An instability between the calculated wavevectors could be missed, as could a weak one to a uniform strain.", "The Debye temperature is that of a Debye spectrum with the same mean frequency, and can lie far from the usual one, which rests on the sound waves.", "The dispersion's lines are in the reciprocal axes of the conventional cell, and run from Γ up to the wave that doubles the cell in which modes are counted, so each point also has the modes that are folded onto it. A point with * is interpolated, which is least sure for the lowest branches, and can make a real mode imaginary. At ζ = 0 the longitudinal modes have their shift for that direction. The moments make some equivalent directions unlike. Each line is only one of those, and its indices don't say which.", "Wavevectors q are in the reciprocal axes of the conventional cell.", "The remaining notes are on the crystal's structure and ground state.", "r²SCAN can choose the wrong magnetic order, or give one to a crystal that really has none."], "caution": "The crystal's structure or ground state is in some doubt; see the notes after the results.", "values": {"has_imaginary_modes": false, "highest_frequency_cm-1": 714, "dispersion_in_the_larger_cell_cm-1": {"(ζ, 0, 0)": {"ζ = 0": [0, 0, 0, 244, 250, 255, 264, 276, 285, 375, 406, 448, 451, 502, 510, 512, 517, 521, 561, 571, 610, 643, 675, 688], "ζ = 3/8*": [210, 235, 240, 258, 281, 284, 308, 319, 346, 365, 408, 425, 465, 499, 503, 507, 533, 540, 558, 578, 612, 616, 658, 672], "ζ = 3/4*": [184, 199, 232, 252, 262, 279, 324, 332, 340, 351, 388, 414, 476, 498, 501, 509, 514, 557, 562, 572, 589, 642, 654, 669], "ζ = 9/8*": [139, 160, 215, 245, 248, 261, 271, 290, 309, 372, 386, 425, 446, 500, 506, 514, 523, 530, 539, 564, 610, 656, 678, 679], "ζ = 3/2": [219, 219, 250, 250, 267, 267, 284, 284, 367, 367, 445, 445, 497, 497, 508, 508, 513, 513, 561, 561, 605, 605, 676, 676]}, "(ζ, ζ, 0)": {"ζ = 0": [0, 0, 0, 244, 250, 256, 264, 276, 285, 375, 406, 451, 457, 502, 511, 512, 517, 521, 561, 571, 610, 636, 674, 688], "ζ = 1/6*": [185, 201, 207, 223, 267, 280, 290, 295, 353, 362, 369, 379, 466, 475, 489, 500, 530, 539, 566, 583, 632, 646, 659, 665], "ζ = 1/4*": [184, 199, 232, 252, 262, 279, 324, 332, 340, 351, 388, 414, 476, 498, 501, 509, 514, 557, 562, 572, 589, 642, 654, 669], "ζ = 1/3*": [200, 216, 253, 258, 277, 281, 310, 336, 359, 374, 390, 396, 473, 483, 494, 517, 532, 543, 568, 587, 611, 637, 650, 661], "ζ = 1/2": [219, 219, 250, 250, 267, 267, 284, 284, 367, 367, 445, 445, 497, 497, 508, 508, 513, 513, 561, 561, 605, 605, 676, 676]}, "(0, 0, ζ)": {"ζ = 0": [0, 0, 0, 244, 250, 255, 264, 276, 285, 375, 444, 451, 462, 481, 502, 513, 514, 517, 521, 561, 610, 673, 674, 688], "ζ = 3/8*": [47, 48, 82, 244, 252, 252, 260, 281, 285, 373, 442, 449, 461, 470, 492, 515, 517, 523, 523, 565, 606, 674, 675, 693], "ζ = 3/4*": [91, 92, 159, 243, 244, 249, 256, 286, 296, 370, 437, 444, 444, 459, 479, 520, 520, 528, 532, 574, 598, 670, 680, 704], "ζ = 9/8*": [125, 127, 221, 232, 235, 243, 260, 287, 312, 366, 408, 436, 436, 457, 469, 523, 526, 535, 538, 571, 601, 664, 685, 712], "ζ = 3/2": [140, 143, 225, 227, 243, 249, 262, 287, 320, 363, 390, 433, 434, 457, 466, 525, 529, 540, 541, 564, 606, 659, 687, 714]}}, "density_of_states": {"bin_width_cm-1": 40, "percent_of_modes": [0, 0, 1, 1, 3, 7, 13, 8, 5, 8, 4, 6, 11, 10, 8, 5, 9, 1]}, "mean_frequency_cm-1": 427, "mean_frequency_by_element_cm-1": {"Mg": 338, "Mn": 285, "N": 542}, "debye_temperature_of_the_mean_frequency_K": 819, "widest_gap_cm-1": 0, "zero_point_energy_meV_per_atom": 79.4, "vibrational_free_energy_meV_per_atom": {"50 K": 79, "100 K": 79, "200 K": 75, "298 K": 64, "600 K": -1, "1000 K": -141}, "vibrational_entropy_J_per_K_mol_atoms": {"50 K": 0.2, "100 K": 1.5, "200 K": 7.1, "298 K": 13.1, "600 K": 27.5, "1000 K": 39.5}, "isochoric_heat_capacity_J_per_K_mol_atoms": {"50 K": 0.6, "100 K": 4.1, "200 K": 12.5, "298 K": 17.5, "600 K": 22.7, "1000 K": 24.1}, "isochoric_specific_heat_at_298_K_J_per_g_K": 0.654, "mean_on_site_force_constant_N_per_m": {"Mg": 174, "Mn": 299, "N": 251}, "rms_displacement_along_one_axis_at_298_K_Å": {"Mg": 0.062, "Mn": 0.051, "N": 0.058}, "rms_displacement_along_one_axis_at_0_K_Å": {"Mg": 0.047, "Mn": 0.035, "N": 0.049}, "rms_displacement_by_axis_at_298_K_Å": {"Mg": {"c": 0.063, "perpendicular to c": 0.062}, "Mn": {"c": 0.05, "perpendicular to c": 0.052}, "N": {"c": 0.058, "perpendicular to c": 0.058}}}, "structure": {"cell": {"a": 2.92, "c": 14.7}, "sites": [["Mg", "3a", 0, 0, 0], ["Mn", "3b", 0, 0, 0.5], ["N", "6c", 0, 0, 0.2413]], "relaxed_in": "r²SCAN", "starting_structure": "a calculated one from the Materials Project"}, "ground_state": {"method": "r²SCAN", "program": "dft", "energy_above_hull_meV_per_atom": 0, "magnetic_order": "antiferromagnetic"}, "notes_on_the_results": {"notes": ["At Γ the optical modes are at 244, 250, 255, 264, 276, 285, 375, 406, 444, 451, 462, 502, 512, 513, 517, 521, 561, 571, 610, 674 and 688 cm⁻¹. That is without the field of a longitudinal wave, which raises no mode above the highest.", "On the zone's boundary, where a wave doubles the cell, the lowest mode at each point is 140 cm⁻¹ at q = (0, 0, 3/2), 175 cm⁻¹ at q = (0, 1/4, 1/2), 183 cm⁻¹ at q = (1/4, 0, 1), 217 cm⁻¹ at q = (1/4, 1/4, 0), 219 cm⁻¹ at q = (0, 1/2, 1), 223 cm⁻¹ at q = (1/2, 0, 1/2) and 236 cm⁻¹ at q = (1/4, 1/4, 3/2). The softest has 83% of its kinetic energy on Mn and 17% on N, and moves the atoms mostly perpendicular to c. Mn moves furthest.", "The spectrum has no gap wider than 6 cm⁻¹.", "The forces are those of its calculated antiferromagnetic order at 0 K.", "The remaining notes are on the crystal's structure and ground state.", "A non-collinear magnetic order, of which none was calculated, is likely to be lower.", "In its magnetic order, a distortion strains the crystal by up to 0.2% and shifts atoms by up to 0.02 Å, which is averaged out in the structure that is given.", "Without a U, the gap in r²SCAN of a compound with moments on an open d shell can be several times too narrow."]}, "run_times": {"this_property": ["r²SCAN single point, 83 runs (spin-polarised): from 8 s (16 atoms, 192 k-points) to 53 s (32 atoms, 96 k-points) on 16 vCPUs (AMD EPYC), summing to 40 min.", "PBEsol+U single point (16 atoms, 60 k-points, spin-polarised): 9 s on 4 vCPUs (AMD EPYC).", "PBEsol+U single point, 2 runs (16 atoms, spin-polarised): 8 s (320 k-points) and 10 s (280 k-points) on 16 vCPUs (AMD EPYC).", "PBEsol+U relaxation, 2 runs (16 atoms, spin-polarised): 7 s (60 k-points, 5 steps) and 10 s (128 k-points, 3 steps) on 16 vCPUs (AMD EPYC).", "PBEsol+U single point with band energies, 3 runs (16 atoms, 280 k-points, spin-polarised): from 9 s (bands at 11 k-points) to 19 s (bands at 283 k-points) on 16 vCPUs (AMD EPYC), summing to 40 s.", "PBEsol+U DFPT permittivity and Born charges with their ground state (16 atoms, 160 k-points, further k-points of its own for the field's response, spin-polarised): 58 s on 16 vCPUs (AMD EPYC).", "phonopy, phonon spectrum and thermal properties from given force constants (8 atoms): 3 s on 4 vCPUs (AMD EPYC).", "phonopy, phonon density of states from given force constants (8 atoms): 2 s on 4 vCPUs (AMD EPYC).", "phonopy, phonon dispersion from given force constants (8 atoms): 2 s on 4 vCPUs (AMD EPYC).", "Together these used 11 vCPU-hours."]}}